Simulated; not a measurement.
{"fragment": "MoCl4", "formula": "MoCl4", "covered_by": "Cl*, 10 in the cell, or 7.4 a nm²", "face": "Mo₃Si(110)", "about": "Part of a network of reactions for the thermal atomic layer deposition of Mo3Si on itself. The slab was cut from the crystal at rev-vdW-DF2's lattice (a = 4.891 Å), and is 6.7 Å thick, with its lowest 44% of atoms held and Si outermost. In rev-vdW-DF2 it had the lowest surface energy of 15 endings of 5 low-index faces that aren't polar, each in its smallest cell, at chemical potentials midway between those of the film's equilibria with its two neighbouring solids. In rev-vdW-DF2's tests of this slab with Cl, CO and an adatom, a finer k-mesh than the energies' moved an energy of adsorption by up to 0.008 eV (0.5%), a wider cell (where the site was the same) by 0.005 eV (0.3%), and more held layers by 0.05 eV (3.1%), where the percentages are of those energies' mean size.", "method": "Plane-wave PAW DFT in our DFT code. rev-vdW-DF2 made the structures and vibrations, from starts that learned potentials proposed, and r²SCAN+rVV10, optB88-vdW and RPBE are single points on those structures. optB88-vdW is close kin to rev-vdW-DF2, so their agreement shows little. RPBE has no dispersion, so it binds large fragments too weakly, to the slab and to each other. A star marks what is adsorbed. Energies are electronic, with no zero-point energy unless they say so. PET-MAD ran with D3 dispersion. The slab is Mo48Si24, with its lowest 32 atoms held, in a cell of 1.35 nm² by 27.5 Å, with a dipole correction. Its k-mesh is 2×2 shifted for structures and 3×3 shifted for energies, which are extrapolated from a Gaussian smearing of 0.2 eV. Each energy had a search for lower electronic states. rev-vdW-DF2's also tested for a magnet, and the other methods have spin only where it found one. In a bond or a structure the slab's atoms are marked (s) and the layer's (l), and z is from the slab's highest atom under the layer alone. Atoms count as bonded within 1.22 times the sum of their covalent radii plus 0.1 Å, and hollows of different stacking aren't told apart. Wavenumbers are with the slab held still, so by the reduced mass the stretch of a bond to one of its atoms is too low, by up to about half where that atom is much the lighter. The layer is held still too, so the stretch of a heavy atom's bond to one of its light atoms can be several times too low. The layer's copies are spectators, and whatever the equation names is added to them. Every structure has that same count, which stay whole on the slab but are arranged anew, and its energy is taken against the layer alone, as its own search arranged it, which needn't be the lowest way. What is added can squeeze the spectators into the rest of a small cell, which can cost more than on a wide face at this coverage. Only a metal atom that is added, bare or in a complex, may bond to spectators, and not if one of its ligands is their like. Any other bond to one counts as another species, and so as another step. Whether such a layer would form, or last at a process's temperature, isn't tested here.", "the_layer_alone_in_rev-vdW-DF2": {"copies_by_their_bonds": {"Cl to 1 Mo and 1 Si": 6, "Cl to 1 Mo": 2, "Cl to 1 Si": 2}}, "known_errors": ["Against 9 binding energies of H, O and small molecules on Ru, Rh and Ir, derived from measurements, the mean absolute error was 0.33 eV (29% of the mean size) in rev-vdW-DF2, 0.49 (43%) in r²SCAN+rVV10, 0.33 (29%) in optB88-vdW and 0.29 (25%) in RPBE. In rev-vdW-DF2, all of them were too strong. RPBE's error is mostly that of NH₃ and two alkanes, which it binds too weakly or not at all. In rev-vdW-DF2, 7 differences between them of over 0.2 eV (0.61 on average) were 25% off, and 100% had the right sign. So rev-vdW-DF2 missed our pass mark (0.2 eV and 25%, with differences under 50% off and 85% right in sign). Trends between faces are barely tested. No measured case had a halogen, a precursor or a large ligand, or was on Mo or a compound.", "In all 26 whole reactions that were checked against tabulated enthalpies (of metal halides, carbonyls and RuO₄), all four methods put the way from the gaseous precursor to the film too far uphill, by a mean 1.6 to 1.9 eV a molecule (47% to 57% of the mean size). Their spread doesn't show this error, and how it's shared among the steps is unknown.", "That check is of clean faces. Among spectators only two values were checked, water's binding among O on Ru and CO's barrier to burning among O on Rh (with 0.44 of a layer, against the measured 0.5), and the mean absolute error was 0.18 eV (20% of the mean size) in rev-vdW-DF2, 0.33 (37%) in r²SCAN+rVV10, 0.18 (21%) in optB88-vdW and 0.27 (30%) in RPBE. These are too few for a pass.", "A lower arrangement may exist. A fragment that is no step's reactant has seldom had such a start.", "Of 161 random states and tops on covered faces, a search twice as long from another seed found one lower by over 0.1 eV for 29 (18%), by 1.12 eV at most, and only a higher one for 25. It found one for 1 of the 2 that had none.", "In 14 random cases with no spin in the narrower cells, VASP's r²SCAN+rVV10 gave the saddles' heights over their two ends within 0.008 eV of this program's on average (1.0% of their mean size), and 0.04 eV at worst."], "search": "The learned potential PET-MAD relaxed 56 starts, and then 32 changes to the lowest. The starts brought the free molecule down onto the layer or into a hole in it, or took its poses from the clean face, so a lower form may lie behind a barrier. Some were set aside, as it bonded to a spectator (29 starts). Another learned potential relaxed the lowest again. DFT relaxed 7 of the proposed structures. The given state is from one that was taken from the path of a step.", "reaction": "MoCl4(g) → MoCl4*", "its_energy_eV": {"covered": {"rev-vdW-DF2": -0.66, "r²SCAN+rVV10": -0.35, "optB88-vdW": -0.46, "RPBE": 2.22, "range": "2.88 eV, 312% of their mean size (0.31 eV without RPBE)", "signs": "differ, but only by RPBE's"}, "clean": {"rev-vdW-DF2": -3.28, "r²SCAN+rVV10": -2.98, "optB88-vdW": -3.21, "RPBE": -1.45}}, "rise_from_the_clean_face_eV": {"rev-vdW-DF2": 2.62, "r²SCAN+rVV10": 2.62, "optB88-vdW": 2.75, "RPBE": 3.67, "range": "1.05 eV, 36% of their mean size (0.13 eV without RPBE)", "signs": "agree"}, "in_rev-vdW-DF2": {"bonded": "Mo to 2 Mo and 2 Si; Cl to 1 Mo; Cl to 1 Mo and 1 Si", "bonded_on_the_clean_face": "Mo to 3 Mo and 1 Si; Cl to 1 Si (×2); Cl to 1 Mo (×2)", "bonds_to_the_slab_Å": {"Mo1–Si(s)": [2.54, 2.58], "Mo1–Mo(s)": [2.79, 3.03], "Cl3–Mo(s)": [2.4], "Cl4–Si(s)": [2.3], "Cl4–Mo(s)": [2.62]}, "own_bonds_Å": {"Mo1–Cl2": 2.34, "Mo1–Cl3": 2.41, "Mo1–Cl4": 2.63, "Mo1–Cl5": 2.33}, "bader_charge_e": -0.78, "bader_charges_e": {"Mo1": 1.12, "Cl2": -0.44, "Cl3": -0.46, "Cl4": -0.56, "Cl5": -0.44}, "work_function_eV": {"the_layer_alone": 5.65, "with_it": 5.88}, "wavenumbers_cm-1": "64 80 100 112 120 144 155 177 177 198 244 271 319 331 346", "to_the_nearest_spectators_Å": ["Cl5–Cl(l) 3.04", "Cl3–Cl(l) 3.13", "Cl2–Cl(l) 3.17"], "structure_Å": "Mo1 0.00 0.00 1.19; Cl2 -1.50 0.72 2.83; Cl3 -0.68 -2.24 1.77; Cl4 0.76 2.49 1.55; Cl5 1.60 -0.46 2.82; Mo(s) -0.25 0.67 -1.76; Mo(s) -0.67 -2.01 -0.62; Si(s) 1.72 1.33 -0.19; Si(s) -2.16 0.05 -0.15; Mo(s) 0.16 3.42 -0.83; Cl(l) 4.17 0.63 1.61; Cl(l) -0.29 -5.34 1.62; Cl(l) -3.81 -0.78 1.26"}, "doubts": ["Some of these results are doubtful; see the notes after them."], "notes_on_the_results": {"doubts": ["On PET-MAD 41 of 112 starts of MoCl4* on the clean face broke up, so it may split as it lands. Its state is only the lowest that stayed whole."]}, "run_times": ["a search for a fragment's layers with the learned potential PET-MAD (92 atoms): 3,029 s on 16 vCPUs (AMD EPYC).", "anneals by molecular dynamics, and relaxations with a learned potential, and not DFT (82 atoms): 42 s on one shared H100.", "relaxations with a learned potential, and not DFT, 2 runs (82 to 87 atoms): 2 s each on one shared H100.", "rev-vdW-DF2 relaxation of a slab in our DFT code, 12 runs (82 to 87 atoms): 70 to 1,060 s each on 16 vCPUs (AMD EPYC, Intel Xeon).", "rev-vdW-DF2 single point on a slab in our DFT code, with a search for lower electronic states, 7 runs (82 to 87 atoms): 22 to 1,063 s each on 16 vCPUs (AMD EPYC, Intel Xeon).", "a search for a fragment's poses with the learned potential PET-MAD (77 atoms): 916 s on 16 vCPUs (AMD EPYC).", "a search for a fragment's poses among spectators with the learned potential PET-MAD (87 atoms): 656 s on 16 vCPUs (Intel Xeon).", "r²SCAN+rVV10 single point on a slab in our DFT code, with a search for lower electronic states, 4 runs (82 to 87 atoms): 150 to 366 s each on 16 vCPUs (AMD EPYC).", "optB88-vdW single point on a slab in our DFT code, with a search for lower electronic states, 4 runs (82 to 87 atoms): 49 to 250 s each on 16 vCPUs (AMD EPYC, Intel Xeon).", "RPBE single point on a slab in our DFT code, with a search for lower electronic states, 4 runs (82 to 87 atoms): 44 to 216 s each on 16 vCPUs (AMD EPYC, Intel Xeon).", "rev-vdW-DF2 force constants of an adsorbate by finite differences in our DFT code (87 atoms): 1,328 s on 16 vCPUs (Intel Xeon).", "rev-vdW-DF2 relaxation with a molecule's height held in our DFT code, with the learned potential PET-MAD choosing the steps (87 atoms): 601 s on 16 vCPUs (AMD EPYC)."]}